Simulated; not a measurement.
{"formula": "SrTeSe2", "space_group": "P1", "property": "spin–orbit splittings at the band edges", "method": {"name": "r²SCAN with spin–orbit coupling", "program": "dft", "known_error": "In our tests on 11 semiconductors with no atom heavier than tellurium, r²SCAN's split-off energies were typically 5% under the measured ones (in Carrier and Wei, arXiv:cond-mat/0403409), while its gaps are usually too narrow, and its spin splittings have had only one test against measurement (Sakano et al., arXiv:1205.3005)."}, "notes": ["The bands, and so the gap, were made self-consistent with spin–orbit coupling, with no atom moved.", "The ground state's gap with the coupling is from another run, whose band edges were sought in another way.", "Coordinates of k are in the reciprocal axes of the conventional cell.", "The remaining notes are on the crystal's structure and ground state.", "Without spin–orbit coupling, a narrow gap in r²SCAN+rVV10 of a compound of Sb, Te, Hg or Tl can be too wide as well as too narrow."], "caution": "Some of these results are doubtful; see the notes after them.", "values": {"r²SCAN_gap_without_the_coupling_eV": 0.55, "r²SCAN_gap_with_the_coupling_eV": 0.46, "valence_top_at": "near k = (0.17, 0.48, 0.56)", "conduction_bottom_at": "near k = (0.1, 0.06, 0.07)", "valence_spin_splitting_meV": 65, "conduction_spin_splitting_meV": 100, "conduction_spin_splitting_coefficient_α_eV_Å": 0.64}, "structure": {"cell": {"a": 4.307, "b": 7.405, "c": 7.822, "alpha": 89.13, "beta": 72.47, "gamma": 85.74}, "sites": [["Sr", "1a", 0, 0, 0], ["Sr", "1a", 0.1946, 0.4935, 0.5734], ["Te", "1a", 0.5995, 0.043, 0.5401], ["Te", "1a", 0.7238, 0.5649, 0.0731], ["Se", "1a", 0.3673, 0.8219, 0.2735], ["Se", "1a", 0.5665, 0.7564, 0.7433], ["Se", "1a", 0.5929, 0.2614, 0.8081], ["Se", "1a", 0.8794, 0.3356, 0.2922]], "relaxed_in": "r²SCAN+rVV10", "starting_structure": "a calculated one from the Alexandria database"}, "ground_state": {"method": "r²SCAN+rVV10", "program": "dft", "energy_above_hull_meV_per_atom": 68, "magnetic_order": "none"}, "notes_on_the_results": {"notes": ["r²SCAN's gap with the coupling, 0.46 eV, is well under HSE06's with spin–orbit coupling, 0.87, which can make the spin splittings many times too large.", "Without the coupling, neither edge is a threefold level that lies clear of the other bands, so no split-off energy is given.", "Spins at the valence edge: the band's two branches lie 65 meV apart, with their spins roughly along [3 −1 −2]. The edge is a valley away from the k-points at which time reversal makes them meet, so it has no linear coefficient. Of such points the band comes nearest to the edge at the zone-boundary point k = (0, 0.5, −0.5), 158 meV lower, near which its branches part by 2αk, with α of 0.70 eV Å roughly along [3 −2 −1], 0.35 roughly along [2 0 3], and next to nothing at right angles to both.", "Spins at the conduction edge: the band's two branches lie 100 meV apart. The edge lies 0.149 Å⁻¹ from Γ, where time reversal makes them meet, and 39 meV lower than the band there. Near Γ they part by 2αk, with a linear coefficient α of 0.64 eV Å roughly along [2 1 0], 0.48 roughly along [2 1 −3], and next to nothing at right angles to both. The spins circle round the point at right angles to k, in Rashba's pattern. Their component along any one axis makes up at most 64% of their squared length, with each direction of k weighted by its splitting squared. Rashba's pattern makes up 86% of the spins' squared length, with the same weights."]}, "run_times": {"this_property": ["r²SCAN single point (8 atoms, 48 k-points): 25 s on 4 vCPUs (Intel Xeon).", "r²SCAN single point (8 atoms, 168 k-points): 8 s on 16 vCPUs (AMD EPYC).", "r²SCAN single point with band energies, 2 runs (8 atoms, 108 k-points): 27 s (bands at 73 k-points) and 34 s (bands at 310 k-points) on 16 vCPUs (Intel Xeon).", "r²SCAN single point with band energies (8 atoms, 108 k-points, bands at 15 k-points): 49 s on 4 vCPUs (Intel Xeon).", "r²SCAN+SOC single point with band energies (8 atoms, 72 k-points, with a search for the band edges over many further k-points): 2.9 min on 16 vCPUs (Intel Xeon).", "Together these used 69 vCPU-minutes."]}}